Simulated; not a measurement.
{"formula": "Ti5Ta5Si6", "space_group": "Amm2", "property": "plasma frequency and Fermi velocity", "method": {"name": "r²SCAN", "program": "The DFT code and BoltzTraP2 26.3.1", "known_error": "In our tests on 28 metals, its plasma frequencies missed the measured ones by 13% in the median and were mostly too high, most of all in the magnets Fe and FeSn, at 1.7 and 2.6 times the measured."}, "notes": ["BoltzTraP2 interpolated the bands from 992 irreducible k-points. The sums over the Fermi surface are at 300 K, without spin–orbit coupling. The plasma frequency is Drude's, unscreened. All electrons are taken to have one mean free path λ, which isn't calculated. Correlations that make electrons heavier are left out."], "structure": {"cell": {"a": 5.064, "b": 13.168, "c": 7.365}, "sites": [["Ti", "2a", 0, 0, 0], ["Ti", "8f", 0.2487, 0.166, 0.2707], ["Ta", "2b", 0.5, 0, 0.5547], ["Ta", "4d", 0, 0.128, 0.6395], ["Ta", "4e", 0.5, 0.1228, 0.8917], ["Si", "2a", 0, 0, 0.3684], ["Si", "2b", 0.5, 0, 0.1724], ["Si", "4d", 0, 0.1964, 0.9673], ["Si", "4e", 0.5, 0.2014, 0.5695]], "relaxed_in": "r²SCAN", "starting_structure": "a calculated one from the Alexandria database"}, "values": {"plasma_frequency_eV": 2.4, "rms_fermi_velocity_1e5_m_per_s": 2.2, "resistivity_times_mean_free_path_1e-16_ohm_m2": 20.8, "lowest_plasma_frequency_eV": 1.74, "highest_plasma_frequency_eV": 3.26, "resistivity_times_mean_free_path_along_best_axis_1e-16_ohm_m2": 12.4, "resistivity_times_mean_free_path_along_worst_axis_1e-16_ohm_m2": 31.9}, "ground_state": {"method": "r²SCAN", "program": "dft", "energy_above_hull_meV_per_atom": 34, "magnetic_order": "none"}, "notes_on_the_results": {"notes": ["The plasma frequency is 3.26 eV along a, 1.88 along c and 1.74 along b, with a root mean square of 2.40. On their own k-mesh, these sums have 0.70 states per eV and atom at the Fermi level.", "The resistivity times λ is 12.4 × 10⁻¹⁶ Ω m² along a, 30.8 along b and 31.9 along c, with a harmonic mean of 20.8."]}, "run_times": {"this_property": ["r²SCAN single point with band energies, 7 runs (16 atoms, 192 k-points): from 20 s (bands at 65 k-points) to 89 s (bands at 992 k-points) on 16 vCPUs, summing to 5.6 min.", "BoltzTraP2, band interpolation and Boltzmann transport, 4 runs (16 atoms): from 3 s (8 bands, 65 irreducible k-points) to 8 s (9 bands, 992 irreducible k-points) on 4 vCPUs (AMD EPYC), summing to 19 s.", "Together these used 90 vCPU-minutes."]}}